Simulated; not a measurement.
{"formula": "KAlF4", "space_group": "P2_1/m", "property": "large polarons", "method": {"name": "r²SCAN, by Fröhlich's model and Feynman's solution of it, from the band masses, the Born charges and the vibrations at Γ", "program": "dft", "known_error": "In our tests on six simple semiconductors and halides, the electrons' coupling lay within 20% of the value that follows from measurements in five (listed by Devreese, arXiv:cond-mat/0004497) and was half of it in CuCl (whose measured phonon we took from memory), and holes, edges of d or f bands and compounds of Pb, Bi or Po weren't tested."}, "notes": ["Masses are in electron masses, at the polar phonons' energy from each band edge, and α is the Fröhlich coupling. The model leaves out short-range forces, which can trap a carrier whatever its α.", "Here k is in the reciprocal vectors of the cell that is given.", "The remaining notes are on the crystal's structure and ground state.", "The gap of a halide in r²SCAN is typically 25 to 35% too narrow, by our tests."], "caution": "Some of these results are doubtful; see the notes after them.", "values": {"electron_frohlich_coupling": 3.95, "electron_polaron_binding_meV": 236, "electron_polaron_mass_m_e": 1.4, "hole_frohlich_coupling": 16.5, "hole_polaron_binding_meV": null, "hole_polaron_mass_m_e": null, "mean_longitudinal_polar_phonon_meV": 56}, "structure": {"cell": {"a": 6.411, "b": 7.239, "c": 7.344, "beta": 106.63}, "sites": [["K", "2e", 0.4458, 0.25, 0.3619], ["K", "2e", 0.4629, 0.25, 0.8643], ["Al", "2a", 0, 0, 0], ["Al", "2c", 0, 0, 0.5], ["F", "2e", 0.9471, 0.25, 0.9624], ["F", "2e", 0.9549, 0.25, 0.5138], ["F", "4f", 0.0052, 0.0266, 0.2513], ["F", "4f", 0.2841, 0.0333, 0.5768], ["F", "4f", 0.2822, 0.039, 0.064]], "relaxed_in": "r²SCAN", "starting_structure": "a measured one from the Crystallography Open Database"}, "ground_state": {"method": "r²SCAN", "program": "dft", "energy_above_hull_meV_per_atom": 0, "magnetic_order": "none"}, "notes_on_the_results": {"notes": ["ε∞ is 1.89 and ε₀ is 4.91, and 1/ε∞ − 1/ε₀, as a mean over directions, is 0.326. The longitudinal polar modes that screen most lie between 22 and 94 meV. One mean stands for them only roughly.", "Electrons, at Γ: the conductivity mass is 0.57, and α uses ⟨√m⟩² = 0.57. Summed over the polar modes, α is 3.95, and with a mean phonon of 56 meV the length √(ħ/2mω) is 10.9 Å. The polaron is bound by 236 meV, and its mass is 1.4.", "Holes, at a point near k = (0.27, 0, −0.06): the conductivity mass is 6.7, and α uses ⟨√m⟩² = 9.8. Summed over the polar modes, α is 16.53, and with a mean phonon of 55 meV the length √(ħ/2mω) is 2.7 Å. The polaron is bound by 1750 meV, and its mass is 42000. With the band's anisotropy, the coupling is taken to add to the polaron's mass as α = 24.21 would in a round band. By direction and band, the masses run from about 2.7 to 36 or more, so one mass stands for them only roughly. The polaron's binding and mass count as no value, since so strongly coupled a carrier may well trap itself and hop, which a large polaron's model doesn't describe."]}, "run_times": {"this_property": ["r²SCAN DFPT Γ-point phonons, permittivity and Born charges with their ground state (24 atoms, 30 k-points, further k-points of its own for the field's response): 58 s on 16 vCPUs (Intel Xeon).", "r²SCAN single point with band energies, 2 runs (24 atoms, 30 k-points): 19 s (bands at 105 k-points) and 38 s (bands at 196 k-points) on 16 vCPUs (Intel Xeon).", "Together these used 31 vCPU-minutes."]}}